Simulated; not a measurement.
{"material": "amorphous Ta₀.₆Sc₀.₄O₂.₁ on 4H-SiC", "family": "amorphous insulators on GaN and silicon carbide", "design": {"channel": "4H-SiC", "host": "Ta", "guest": "Sc", "share": 0.4, "nitrogen": 0}, "what": "one periodic stack of partly crystallised Ta₀.₆Sc₀.₄O₂.₁ and 4H-SiC(0001), with two interfaces", "formula": "Sc12Ta18C120H24O75Si120", "method": "Quenched from the melt with the learned potential PET-MAD, and partly relaxed in r²SCAN with the channel's inner planes held. The barriers use this stack's line-up, HSE06 edges for the channel, and dielectric-dependent PBE0 edges for the vibrating glass. The channel is two mirrored halves, whose backs are capped with hydrogen and face each other across a gap.", "check_against_measurements": {"summary": "Barriers for holes were compared with 18 photoemission values from three groups, mostly of simple oxides on GaN. A change of insulator within one group's values was 0.63 eV off, against 1.03 eV for predicting no change, but among the metal oxides alone it was hardly better than predicting no change. Barriers for electrons failed the same check (1.6 eV off, no better than no change), and oxynitrides, the interface's own dipole and the other properties are unchecked.", "properties": {"barrier for holes": {"bar": "missed, with an error in a change of 0.63 eV, where 0.5 was allowed and predicting no change gives 1.03", "least_change_taken_as_resolved": "0.65 eV"}}, "failed": {"barrier for electrons": "an error in a change of 1.63 eV, against a bar of 0.50 and 1.60 for predicting no change"}}, "known_limit": "Against 12 measured cases on GaN and SiC, ten of this method's conduction edges were within about 0.8 eV, as often high as low. MgO's was about 3 eV too low, and that of an oxide of Al and Ti 1.5 eV too high. So a change in the barrier for electrons between insulators was no better than predicting none.", "caveats": ["By our own rule, a cell is partly crystallised if its cations' strongest Bragg peak is over half a perfect crystal's. Glassy ones have 0.15 to 0.4 of it, and some lie between.", "The hybrid's gaps of these glasses can miss those of real films by about 2 eV either way. Silica's is 9.9 eV against a measured 8.9 (Afanas'ev and Stesmans, 2000), and MgO's barriers on GaN are 2.3 eV for holes and 0.1 for electrons, against a measured 1.2 and 2.8 (Supardan and colleagues, 2019)."], "quench_ps": 13.8, "partly_crystallised": true, "strongest_bragg_peak_of_the_cations": 0.509, "barriers_ev": {"electrons": 0.559, "holes": 2.189}, "r2scan_gap_at_one_k_point_ev": 2.025, "largest_force_left_ev_angstrom": 0.08, "structure_from_learned_potential": {"lattice_angstrom": [[9.228, 5.328, 0.0], [-9.228, 5.328, 0.0], [0.0, 0.0, 45.764]], "sites_fractional": [["Si", 0.9961, 0.4968, 0.5978], ["Si", 0.166, 0.8299, 0.5983], ["Si", 0.9965, 0.9987, 0.5987], ["Si", 0.1599, 0.3359, 0.5996], ["Si", 0.3323, 0.665, 0.5976], ["Si", 0.3273, 0.1656, 0.5976], ["Si", 0.4954, 0.499, 0.5977], ["Si", 0.6655, 0.8315, 0.5988], ["Si", 0.4964, 0.0017, 0.5987], ["Si", 0.658, 0.3285, 0.5997], ["Si", 0.8313, 0.6666, 0.5989], ["Si", 0.8315, 0.1681, 0.5998], ["C", 0.1651, 0.664, 0.5846], ["C", 0.3297, 0.9987, 0.5846], ["C", 0.1615, 0.1672, 0.5857], ["C", 0.33, 0.4988, 0.5846], ["C", 0.4995, 0.8348, 0.5856], ["C", 0.4956, 0.3325, 0.5848], ["C", 0.6649, 0.6656, 0.5849], ["C", 0.8299, 0.9993, 0.5857], ["C", 0.6635, 0.1658, 0.5855], ["C", 0.8274, 0.4975, 0.586], ["C", 0.9993, 0.8323, 0.5853], ["C", 0.9948, 0.3317, 0.584], ["Si", 0.1665, 0.666, 0.5435], ["Si", 0.3327, 0.9997, 0.5436], ["Si", 0.1654, 0.1669, 0.5441], ["Si", 0.3323, 0.4995, 0.5436], ["Si", 0.5003, 0.834, 0.5439], ["Si", 0.4995, 0.3333, 0.5437], ["Si", 0.6666, 0.6666, 0.5437], ["Si", 0.8327, 0.0001, 0.5441], ["Si", 0.6664, 0.1667, 0.5441], ["Si", 0.8317, 0.4991, 0.5442], ["Si", 0.0, 0.8332, 0.5439], ["Si", 0.9991, 0.3328, 0.5436], ["C", 0.1667, 0.5, 0.5302], ["C", 0.3333, 0.8333, 0.5302], ["C", 0.1667, 1.0, 0.5302], ["C", 0.3333, 0.3333, 0.5302], ["C", 0.5, 0.6667, 0.5302], ["C", 0.5, 0.1667, 0.5302], ["C", 0.6667, 0.5, 0.5302], ["C", 0.8333, 0.8333, 0.5302], ["C", 0.6667, 1.0, 0.5302], ["C", 0.8333, 0.3333, 0.5302], ["C", 0.0, 0.6667, 0.5302], ["C", 0.0, 0.1667, 0.5302], ["Si", 0.1667, 0.5, 0.4888], ["Si", 0.3333, 0.8333, 0.4888], ["Si", 0.1667, 1.0, 0.4888], ["Si", 0.3333, 0.3333, 0.4888], ["Si", 0.5, 0.6667, 0.4888], ["Si", 0.5, 0.1667, 0.4888], ["Si", 0.6667, 0.5, 0.4888], ["Si", 0.8333, 0.8333, 0.4888], ["Si", 0.6667, 1.0, 0.4888], ["Si", 0.8333, 0.3333, 0.4888], ["Si", 0.0, 0.6667, 0.4888], ["Si", 0.0, 0.1667, 0.4888], ["C", 0.1667, 0.6667, 0.475], ["C", 0.3333, 0.0, 0.475], ["C", 0.1667, 0.1667, 0.475], ["C", 0.3333, 0.5, 0.475], ["C", 0.5, 0.8333, 0.475], ["C", 0.5, 0.3333, 0.475], ["C", 0.6667, 0.6667, 0.475], ["C", 0.8333, 0.0, 0.475], ["C", 0.6667, 0.1667, 0.475], ["C", 0.8333, 0.5, 0.475], ["C", 0.0, 0.8333, 0.475], ["C", 0.0, 0.3333, 0.475], ["Si", 0.1667, 0.6667, 0.4337], ["Si", 0.3333, 0.0, 0.4337], ["Si", 0.1667, 0.1667, 0.4337], ["Si", 0.3333, 0.5, 0.4337], ["Si", 0.5, 0.8333, 0.4337], ["Si", 0.5, 0.3333, 0.4337], ["Si", 0.6667, 0.6667, 0.4337], ["Si", 0.8333, 0.0, 0.4337], ["Si", 0.6667, 0.1667, 0.4337], ["Si", 0.8333, 0.5, 0.4337], ["Si", 0.0, 0.8333, 0.4337], ["Si", 0.0, 0.3333, 0.4337], ["C", 1.0, 0.5, 0.4201], ["C", 0.1667, 0.8333, 0.4201], ["C", 0.0, 0.0, 0.4201], ["C", 0.1667, 0.3333, 0.4201], ["C", 0.3333, 0.6667, 0.4201], ["C", 0.3333, 0.1667, 0.4201], ["C", 0.5, 0.5, 0.4201], ["C", 0.6667, 0.8333, 0.4201], ["C", 0.5, 1.0, 0.4201], ["C", 0.6667, 0.3333, 0.4201], ["C", 0.8333, 0.6667, 0.4201], ["C", 0.8333, 0.1667, 0.4201], ["Si", 1.0, 0.5, 0.3787], ["Si", 0.1667, 0.8333, 0.3787], ["Si", 0.0, 0.0, 0.3787], ["Si", 0.1667, 0.3333, 0.3787], ["Si", 0.3333, 0.6667, 0.3787], ["Si", 0.3333, 0.1667, 0.3787], ["Si", 0.5, 0.5, 0.3787], ["Si", 0.6667, 0.8333, 0.3787], ["Si", 0.5, 1.0, 0.3787], ["Si", 0.6667, 0.3333, 0.3787], ["Si", 0.8333, 0.6667, 0.3787], ["Si", 0.8333, 0.1667, 0.3787], ["C", 0.1667, 0.6667, 0.365], ["C", 0.3333, 0.0, 0.365], ["C", 0.1667, 0.1667, 0.365], ["C", 0.3333, 0.5, 0.365], ["C", 0.5, 0.8333, 0.365], ["C", 0.5, 0.3333, 0.365], ["C", 0.6667, 0.6667, 0.365], ["C", 0.8333, 0.0, 0.365], ["C", 0.6667, 0.1667, 0.365], ["C", 0.8333, 0.5, 0.365], ["C", 0.0, 0.8333, 0.365], ["C", 0.0, 0.3333, 0.365], ["H", 0.1667, 0.6667, 0.3416], ["H", 0.3333, 0.0, 0.3416], ["H", 0.1667, 0.1667, 0.3416], ["H", 0.3333, 0.5, 0.3416], ["H", 0.5, 0.8333, 0.3416], ["H", 0.5, 0.3333, 0.3416], ["H", 0.6667, 0.6667, 0.3416], ["H", 0.8333, 0.0, 0.3416], ["H", 0.6667, 0.1667, 0.3416], ["H", 0.8333, 0.5, 0.3416], ["H", 0.0, 0.8333, 0.3416], ["H", 0.0, 0.3333, 0.3416], ["Si", 0.0022, 0.507, 0.9995], ["Si", 0.1669, 0.833, 0.9996], ["Si", 0.0062, 0.0059, 0.9991], ["Si", 0.1688, 0.3367, 0.0002], ["Si", 0.3325, 0.6686, 0.999], ["Si", 0.3344, 0.1723, 0.0004], ["Si", 0.5024, 0.5068, 0.9997], ["Si", 0.6668, 0.836, 0.9998], ["Si", 0.5035, 0.0066, 0.0001], ["Si", 0.6682, 0.3383, 0.0002], ["Si", 0.8318, 0.6736, 0.9995], ["Si", 0.8334, 0.1715, 0.0001], ["C", 0.1675, 0.6694, 0.0143], ["C", 0.3339, 0.0034, 0.0131], ["C", 0.1689, 0.1706, 0.0144], ["C", 0.3349, 0.5034, 0.0135], ["C", 0.5006, 0.8376, 0.013], ["C", 0.5016, 0.3379, 0.0134], ["C", 0.667, 0.6711, 0.0143], ["C", 0.8363, 0.0041, 0.0125], ["C", 0.668, 0.172, 0.0143], ["C", 0.8338, 0.5054, 0.0131], ["C", 0.0013, 0.8369, 0.0129], ["C", 0.0013, 0.3381, 0.013], ["Si", 0.1668, 0.667, 0.055], ["Si", 0.3333, 0.0003, 0.0547], ["Si", 0.167, 0.1672, 0.0552], ["Si", 0.3336, 0.5006, 0.0548], ["Si", 0.4999, 0.8339, 0.0546], ["Si", 0.5002, 0.3342, 0.0549], ["Si", 0.6667, 0.6673, 0.0551], ["Si", 0.834, 0.0006, 0.0545], ["Si", 0.6668, 0.1676, 0.0552], ["Si", 0.8334, 0.5011, 0.0547], ["Si", 0.0001, 0.8338, 0.0546], ["Si", 0.0003, 0.3344, 0.0547], ["C", 0.1667, 0.5, 0.0687], ["C", 0.3333, 0.8333, 0.0687], ["C", 0.1667, 1.0, 0.0687], ["C", 0.3333, 0.3333, 0.0687], ["C", 0.5, 0.6667, 0.0687], ["C", 0.5, 0.1667, 0.0687], ["C", 0.6667, 0.5, 0.0687], ["C", 0.8333, 0.8333, 0.0687], ["C", 0.6667, 1.0, 0.0687], ["C", 0.8333, 0.3333, 0.0687], ["C", 0.0, 0.6667, 0.0687], ["C", 0.0, 0.1667, 0.0687], ["Si", 0.1667, 0.5, 0.11], ["Si", 0.3333, 0.8333, 0.11], ["Si", 0.1667, 1.0, 0.11], ["Si", 0.3333, 0.3333, 0.11], ["Si", 0.5, 0.6667, 0.11], ["Si", 0.5, 0.1667, 0.11], ["Si", 0.6667, 0.5, 0.11], ["Si", 0.8333, 0.8333, 0.11], ["Si", 0.6667, 1.0, 0.11], ["Si", 0.8333, 0.3333, 0.11], ["Si", 0.0, 0.6667, 0.11], ["Si", 0.0, 0.1667, 0.11], ["C", 0.1667, 0.6667, 0.1238], ["C", 0.3333, 0.0, 0.1238], ["C", 0.1667, 0.1667, 0.1238], ["C", 0.3333, 0.5, 0.1238], ["C", 0.5, 0.8333, 0.1238], ["C", 0.5, 0.3333, 0.1238], ["C", 0.6667, 0.6667, 0.1238], ["C", 0.8333, 0.0, 0.1238], ["C", 0.6667, 0.1667, 0.1238], ["C", 0.8333, 0.5, 0.1238], ["C", 0.0, 0.8333, 0.1238], ["C", 0.0, 0.3333, 0.1238], ["Si", 0.1667, 0.6667, 0.1651], ["Si", 0.3333, 0.0, 0.1651], ["Si", 0.1667, 0.1667, 0.1651], ["Si", 0.3333, 0.5, 0.1651], ["Si", 0.5, 0.8333, 0.1651], ["Si", 0.5, 0.3333, 0.1651], ["Si", 0.6667, 0.6667, 0.1651], ["Si", 0.8333, 0.0, 0.1651], ["Si", 0.6667, 0.1667, 0.1651], ["Si", 0.8333, 0.5, 0.1651], ["Si", 0.0, 0.8333, 0.1651], ["Si", 0.0, 0.3333, 0.1651], ["C", 1.0, 0.5, 0.1787], ["C", 0.1667, 0.8333, 0.1787], ["C", 0.0, 0.0, 0.1787], ["C", 0.1667, 0.3333, 0.1787], ["C", 0.3333, 0.6667, 0.1787], ["C", 0.3333, 0.1667, 0.1787], ["C", 0.5, 0.5, 0.1787], ["C", 0.6667, 0.8333, 0.1787], ["C", 0.5, 1.0, 0.1787], ["C", 0.6667, 0.3333, 0.1787], ["C", 0.8333, 0.6667, 0.1787], ["C", 0.8333, 0.1667, 0.1787], ["Si", 1.0, 0.5, 0.2201], ["Si", 0.1667, 0.8333, 0.2201], ["Si", 0.0, 0.0, 0.2201], ["Si", 0.1667, 0.3333, 0.2201], ["Si", 0.3333, 0.6667, 0.2201], ["Si", 0.3333, 0.1667, 0.2201], ["Si", 0.5, 0.5, 0.2201], ["Si", 0.6667, 0.8333, 0.2201], ["Si", 0.5, 1.0, 0.2201], ["Si", 0.6667, 0.3333, 0.2201], ["Si", 0.8333, 0.6667, 0.2201], ["Si", 0.8333, 0.1667, 0.2201], ["C", 0.1667, 0.6667, 0.2339], ["C", 0.3333, 0.0, 0.2339], ["C", 0.1667, 0.1667, 0.2339], ["C", 0.3333, 0.5, 0.2339], ["C", 0.5, 0.8333, 0.2339], ["C", 0.5, 0.3333, 0.2339], ["C", 0.6667, 0.6667, 0.2339], ["C", 0.8333, 0.0, 0.2339], ["C", 0.6667, 0.1667, 0.2339], ["C", 0.8333, 0.5, 0.2339], ["C", 0.0, 0.8333, 0.2339], ["C", 0.0, 0.3333, 0.2339], ["H", 0.1667, 0.6667, 0.2572], ["H", 0.3333, 0.0, 0.2572], ["H", 0.1667, 0.1667, 0.2572], ["H", 0.3333, 0.5, 0.2572], ["H", 0.5, 0.8333, 0.2572], ["H", 0.5, 0.3333, 0.2572], ["H", 0.6667, 0.6667, 0.2572], ["H", 0.8333, 0.0, 0.2572], ["H", 0.6667, 0.1667, 0.2572], ["H", 0.8333, 0.5, 0.2572], ["H", 0.0, 0.8333, 0.2572], ["H", 0.0, 0.3333, 0.2572], ["O", 0.5846, 0.7496, 0.7474], ["O", 0.6512, 0.6212, 0.8485], ["Sc", 0.4169, 0.0116, 0.8216], ["Ta", 0.4665, 0.1652, 0.6607], ["O", 0.6684, 0.6944, 0.6837], ["Sc", 0.857, 0.035, 0.8877], ["O", 0.1658, 0.3206, 0.9648], ["O", 0.671, 0.5344, 0.9184], ["O", 0.278, 0.8019, 0.8125], ["O", 0.2283, 0.0667, 0.9096], ["O", 0.7996, 0.4489, 0.8618], ["O", 0.4791, 0.8028, 0.6802], ["O", 0.9363, 0.2766, 0.8674], ["O", 0.6247, 0.3031, 0.6351], ["Ta", 0.8554, 0.8461, 0.6631], ["O", 0.3284, 0.8441, 0.9137], ["O", 0.6662, 0.8126, 0.6353], ["O", 0.7473, 0.2876, 0.7535], ["O", 0.8895, 0.4703, 0.6867], ["O", 0.3705, 0.2431, 0.688], ["Ta", 0.7508, 0.3604, 0.7148], ["Sc", 0.1829, 0.6518, 0.9345], ["O", 0.8072, 0.8491, 0.91], ["Sc", 0.5738, 0.5918, 0.7239], ["Ta", 0.6677, 0.7072, 0.9325], ["O", 0.4673, 0.0152, 0.8646], ["O", 0.5882, 0.0232, 0.788], ["O", 0.8132, 0.0311, 0.7518], ["Sc", 0.633, 0.4285, 0.8363], ["O", 0.1252, 0.1788, 0.7354], ["Ta", 0.9593, 0.4661, 0.8796], ["O", 0.1746, 0.8293, 0.9638], ["O", 0.4914, 0.5144, 0.6335], ["O", 0.5136, 0.0296, 0.9641], ["O", 0.8416, 0.6812, 0.6351], ["Ta", 0.7427, 0.2752, 0.7945], ["Ta", 0.3073, 0.3909, 0.7853], ["O", 0.8952, 0.2466, 0.8086], ["O", 0.2807, 0.064, 0.8414], ["O", 0.9881, 0.0719, 0.8519], ["Ta", 0.499, 0.6535, 0.6611], ["O", 0.0908, 0.5673, 0.8462], ["Sc", 0.3271, 0.991, 0.9402], ["Sc", 0.8466, 0.532, 0.9381], ["O", 0.3753, 0.4134, 0.7446], ["O", 0.1501, 0.227, 0.7998], ["Ta", 0.3252, 0.8216, 0.6637], ["O", 0.3963, 0.5147, 0.6929], ["Ta", 0.0386, 0.2444, 0.8353], ["O", 0.9977, 0.6191, 0.9078], ["O", 0.8195, 0.3419, 0.9153], ["O", 0.4904, 0.7402, 0.8038], ["Ta", 0.6851, 0.1746, 0.9355], ["Ta", 0.6508, 0.8932, 0.7764], ["Sc", 0.5017, 0.3583, 0.9357], ["O", 0.6643, 0.8247, 0.9643], ["Ta", 0.1543, 0.1819, 0.9366], ["O", 0.7612, 0.8703, 0.8058], ["Sc", 0.9836, 0.334, 0.6596], ["O", 0.6803, 0.4839, 0.7246], ["O", 0.8217, 0.678, 0.9636], ["O", 0.5148, 0.513, 0.9641], ["O", 0.1024, 0.2741, 0.6877], ["O", 0.2339, 0.5182, 0.7911], ["O", 0.173, 0.8123, 0.6341], ["O", 0.1484, 0.3516, 0.6342], ["O", 0.336, 0.1788, 0.9637], ["O", 0.4667, 0.4346, 0.8058], ["O", 0.8725, 0.2495, 0.7084], ["Sc", 0.4944, 0.865, 0.8906], ["O", 0.6069, 0.2209, 0.6922], ["O", 0.676, 0.0316, 0.911], ["O", 0.9939, 0.4984, 0.6334], ["O", 0.8138, 0.1738, 0.9646], ["O", 0.4109, 0.6916, 0.8568], ["O", 0.568, 0.2221, 0.8157], ["O", 0.2225, 0.4072, 0.8471], ["O", 0.349, 0.9878, 0.682], ["O", 0.3207, 0.6603, 0.9642], ["O", 0.6697, 0.3403, 0.9633], ["O", 0.8385, 0.1797, 0.6351], ["Ta", 0.9351, 0.1256, 0.7199], ["Ta", 0.2702, 0.3129, 0.7073], ["O", 0.5096, 0.1722, 0.9178], ["O", 0.5057, 0.6808, 0.9095], ["O", 0.9725, 0.8038, 0.6838], ["O", 0.4791, 0.3152, 0.869], ["Ta", 0.6188, 0.7628, 0.836], ["Sc", 0.326, 0.4951, 0.8881], ["Sc", 0.9923, 0.6474, 0.6624], ["O", 0.7909, 0.4583, 0.8031], ["O", 0.8623, 0.9877, 0.6907], ["O", 0.0022, 0.5223, 0.9639], ["O", 0.3247, 0.3463, 0.9165], ["Ta", 0.2641, 0.6352, 0.8257], ["O", 0.3544, 0.6793, 0.6339], ["O", 0.6749, 0.9158, 0.8615], ["O", 0.4791, 0.0059, 0.6349], ["Ta", 0.3704, 0.1222, 0.8771], ["O", 0.3305, 0.162, 0.6332], ["O", 0.9795, 0.9809, 0.6344], ["O", 0.1739, 0.6762, 0.6826], ["O", 0.0149, 0.1723, 0.9134], ["O", 0.0326, 0.0248, 0.9636], ["O", 0.1665, 0.5132, 0.9017]]}, "structure_after_r2scan": {"lattice_angstrom": [[9.228, 5.328, 0.0], [-9.228, 5.328, 0.0], [0.0, 0.0, 45.764]], "sites_fractional": [["Si", 0.9988, 0.4973, 0.5977], ["Si", 0.1669, 0.8298, 0.5985], ["Si", 0.9985, 0.9988, 0.599], ["Si", 0.1634, 0.3356, 0.5994], ["Si", 0.334, 0.6659, 0.5976], ["Si", 0.3293, 0.166, 0.5978], ["Si", 0.4974, 0.5004, 0.598], ["Si", 0.6685, 0.833, 0.5986], ["Si", 0.4981, 0.0023, 0.5987], ["Si", 0.6601, 0.3292, 0.5998], ["Si", 0.8334, 0.667, 0.5994], ["Si", 0.8335, 0.1681, 0.5998], ["C", 0.1668, 0.6647, 0.5846], ["C", 0.3309, 0.9989, 0.5848], ["C", 0.1635, 0.1668, 0.5858], ["C", 0.3319, 0.4997, 0.5846], ["C", 0.5015, 0.8356, 0.5858], ["C", 0.4974, 0.3336, 0.5851], ["C", 0.6671, 0.6663, 0.5851], ["C", 0.8326, 0.0001, 0.5857], ["C", 0.6655, 0.1663, 0.5857], ["C", 0.8295, 0.498, 0.5864], ["C", 0.0007, 0.8325, 0.5855], ["C", 0.9975, 0.3321, 0.5842], ["Si", 0.1668, 0.666, 0.5435], ["Si", 0.3327, 0.9996, 0.5437], ["Si", 0.1657, 0.1666, 0.5441], ["Si", 0.3326, 0.4996, 0.5436], ["Si", 0.5007, 0.8342, 0.5439], ["Si", 0.4997, 0.3336, 0.5438], ["Si", 0.6671, 0.6666, 0.5438], ["Si", 0.8331, 0.0002, 0.5441], ["Si", 0.6667, 0.1667, 0.5442], ["Si", 0.832, 0.4992, 0.5443], ["Si", 0.0002, 0.8332, 0.544], ["Si", 0.9994, 0.3329, 0.5437], ["C", 0.1667, 0.5, 0.5302], ["C", 0.3333, 0.8333, 0.5302], ["C", 0.1667, 1.0, 0.5302], ["C", 0.3333, 0.3333, 0.5302], ["C", 0.5, 0.6667, 0.5302], ["C", 0.5, 0.1667, 0.5302], ["C", 0.6667, 0.5, 0.5302], ["C", 0.8333, 0.8333, 0.5302], ["C", 0.6667, 1.0, 0.5302], ["C", 0.8333, 0.3333, 0.5302], ["C", 0.0, 0.6667, 0.5302], ["C", 0.0, 0.1667, 0.5302], ["Si", 0.1667, 0.5, 0.4888], ["Si", 0.3333, 0.8333, 0.4888], ["Si", 0.1667, 1.0, 0.4888], ["Si", 0.3333, 0.3333, 0.4888], ["Si", 0.5, 0.6667, 0.4888], ["Si", 0.5, 0.1667, 0.4888], ["Si", 0.6667, 0.5, 0.4888], ["Si", 0.8333, 0.8333, 0.4888], ["Si", 0.6667, 1.0, 0.4888], ["Si", 0.8333, 0.3333, 0.4888], ["Si", 0.0, 0.6667, 0.4888], ["Si", 0.0, 0.1667, 0.4888], ["C", 0.1667, 0.6667, 0.475], ["C", 0.3333, 0.0, 0.475], ["C", 0.1667, 0.1667, 0.475], ["C", 0.3333, 0.5, 0.475], ["C", 0.5, 0.8333, 0.475], ["C", 0.5, 0.3333, 0.475], ["C", 0.6667, 0.6667, 0.475], ["C", 0.8333, 0.0, 0.475], ["C", 0.6667, 0.1667, 0.475], ["C", 0.8333, 0.5, 0.475], ["C", 0.0, 0.8333, 0.475], ["C", 0.0, 0.3333, 0.475], ["Si", 0.1667, 0.6667, 0.4337], ["Si", 0.3333, 0.0, 0.4337], ["Si", 0.1667, 0.1667, 0.4337], ["Si", 0.3333, 0.5, 0.4337], ["Si", 0.5, 0.8333, 0.4337], ["Si", 0.5, 0.3333, 0.4337], ["Si", 0.6667, 0.6667, 0.4337], ["Si", 0.8333, 0.0, 0.4337], ["Si", 0.6667, 0.1667, 0.4337], ["Si", 0.8333, 0.5, 0.4337], ["Si", 0.0, 0.8333, 0.4337], ["Si", 0.0, 0.3333, 0.4337], ["C", 1.0, 0.5, 0.4201], ["C", 0.1667, 0.8333, 0.4201], ["C", 0.0, 0.0, 0.4201], ["C", 0.1667, 0.3333, 0.4201], ["C", 0.3333, 0.6667, 0.4201], ["C", 0.3333, 0.1667, 0.4201], ["C", 0.5, 0.5, 0.4201], ["C", 0.6667, 0.8333, 0.4201], ["C", 0.5, 1.0, 0.4201], ["C", 0.6667, 0.3333, 0.4201], ["C", 0.8333, 0.6667, 0.4201], ["C", 0.8333, 0.1667, 0.4201], ["Si", 1.0, 0.5, 0.3787], ["Si", 0.1667, 0.8333, 0.3787], ["Si", 0.0, 0.0, 0.3787], ["Si", 0.1667, 0.3333, 0.3787], ["Si", 0.3333, 0.6667, 0.3787], ["Si", 0.3333, 0.1667, 0.3787], ["Si", 0.5, 0.5, 0.3787], ["Si", 0.6667, 0.8333, 0.3787], ["Si", 0.5, 1.0, 0.3787], ["Si", 0.6667, 0.3333, 0.3787], ["Si", 0.8333, 0.6667, 0.3787], ["Si", 0.8333, 0.1667, 0.3787], ["C", 0.1667, 0.6667, 0.365], ["C", 0.3333, 0.0, 0.365], ["C", 0.1667, 0.1667, 0.365], ["C", 0.3333, 0.5, 0.365], ["C", 0.5, 0.8333, 0.365], ["C", 0.5, 0.3333, 0.365], ["C", 0.6667, 0.6667, 0.365], ["C", 0.8333, 0.0, 0.365], ["C", 0.6667, 0.1667, 0.365], ["C", 0.8333, 0.5, 0.365], ["C", 0.0, 0.8333, 0.365], ["C", 0.0, 0.3333, 0.365], ["H", 0.1667, 0.6667, 0.3416], ["H", 0.3333, 0.0, 0.3416], ["H", 0.1667, 0.1667, 0.3416], ["H", 0.3333, 0.5, 0.3416], ["H", 0.5, 0.8333, 0.3416], ["H", 0.5, 0.3333, 0.3416], ["H", 0.6667, 0.6667, 0.3416], ["H", 0.8333, 0.0, 0.3416], ["H", 0.6667, 0.1667, 0.3416], ["H", 0.8333, 0.5, 0.3416], ["H", 0.0, 0.8333, 0.3416], ["H", 0.0, 0.3333, 0.3416], ["Si", 0.0022, 0.5027, 0.9998], ["Si", 0.1661, 0.8284, 1.0], ["Si", 0.0056, 0.0013, 0.9996], ["Si", 0.1681, 0.332, 0.0003], ["Si", 0.3322, 0.6643, 0.9993], ["Si", 0.3339, 0.1676, 0.0008], ["Si", 0.5021, 0.5023, 0.9999], ["Si", 0.6664, 0.8313, 0.9999], ["Si", 0.5036, 0.0021, 0.0006], ["Si", 0.6683, 0.3337, 0.0003], ["Si", 0.8317, 0.669, 0.9996], ["Si", 0.8331, 0.1668, 0.0005], ["C", 0.1674, 0.6655, 0.0144], ["C", 0.3337, 0.9994, 0.0132], ["C", 0.1685, 0.1669, 0.0145], ["C", 0.3344, 0.4992, 0.0134], ["C", 0.5006, 0.8336, 0.013], ["C", 0.5016, 0.3339, 0.0134], ["C", 0.6669, 0.6671, 0.0144], ["C", 0.8356, 0.9999, 0.0126], ["C", 0.6681, 0.1682, 0.0144], ["C", 0.8337, 0.5015, 0.0131], ["C", 0.0007, 0.8328, 0.0131], ["C", 0.001, 0.3341, 0.013], ["Si", 0.1667, 0.6663, 0.055], ["Si", 0.3331, 0.9996, 0.0548], ["Si", 0.167, 0.1666, 0.0553], ["Si", 0.3335, 0.4998, 0.0547], ["Si", 0.4998, 0.8331, 0.0546], ["Si", 0.5002, 0.3335, 0.0549], ["Si", 0.6666, 0.6666, 0.0551], ["Si", 0.8338, 0.9998, 0.0545], ["Si", 0.6668, 0.167, 0.0553], ["Si", 0.8333, 0.5004, 0.0547], ["Si", 0.9999, 0.833, 0.0546], ["Si", 0.0003, 0.3337, 0.0547], ["C", 0.1667, 0.5, 0.0687], ["C", 0.3333, 0.8333, 0.0687], ["C", 0.1667, 1.0, 0.0687], ["C", 0.3333, 0.3333, 0.0687], ["C", 0.5, 0.6667, 0.0687], ["C", 0.5, 0.1667, 0.0687], ["C", 0.6667, 0.5, 0.0687], ["C", 0.8333, 0.8333, 0.0687], ["C", 0.6667, 1.0, 0.0687], ["C", 0.8333, 0.3333, 0.0687], ["C", 0.0, 0.6667, 0.0687], ["C", 0.0, 0.1667, 0.0687], ["Si", 0.1667, 0.5, 0.11], ["Si", 0.3333, 0.8333, 0.11], ["Si", 0.1667, 1.0, 0.11], ["Si", 0.3333, 0.3333, 0.11], ["Si", 0.5, 0.6667, 0.11], ["Si", 0.5, 0.1667, 0.11], ["Si", 0.6667, 0.5, 0.11], ["Si", 0.8333, 0.8333, 0.11], ["Si", 0.6667, 1.0, 0.11], ["Si", 0.8333, 0.3333, 0.11], ["Si", 0.0, 0.6667, 0.11], ["Si", 0.0, 0.1667, 0.11], ["C", 0.1667, 0.6667, 0.1238], ["C", 0.3333, 0.0, 0.1238], ["C", 0.1667, 0.1667, 0.1238], ["C", 0.3333, 0.5, 0.1238], ["C", 0.5, 0.8333, 0.1238], ["C", 0.5, 0.3333, 0.1238], ["C", 0.6667, 0.6667, 0.1238], ["C", 0.8333, 0.0, 0.1238], ["C", 0.6667, 0.1667, 0.1238], ["C", 0.8333, 0.5, 0.1238], ["C", 0.0, 0.8333, 0.1238], ["C", 0.0, 0.3333, 0.1238], ["Si", 0.1667, 0.6667, 0.1651], ["Si", 0.3333, 0.0, 0.1651], ["Si", 0.1667, 0.1667, 0.1651], ["Si", 0.3333, 0.5, 0.1651], ["Si", 0.5, 0.8333, 0.1651], ["Si", 0.5, 0.3333, 0.1651], ["Si", 0.6667, 0.6667, 0.1651], ["Si", 0.8333, 0.0, 0.1651], ["Si", 0.6667, 0.1667, 0.1651], ["Si", 0.8333, 0.5, 0.1651], ["Si", 0.0, 0.8333, 0.1651], ["Si", 0.0, 0.3333, 0.1651], ["C", 1.0, 0.5, 0.1787], ["C", 0.1667, 0.8333, 0.1787], ["C", 0.0, 0.0, 0.1787], ["C", 0.1667, 0.3333, 0.1787], ["C", 0.3333, 0.6667, 0.1787], ["C", 0.3333, 0.1667, 0.1787], ["C", 0.5, 0.5, 0.1787], ["C", 0.6667, 0.8333, 0.1787], ["C", 0.5, 1.0, 0.1787], ["C", 0.6667, 0.3333, 0.1787], ["C", 0.8333, 0.6667, 0.1787], ["C", 0.8333, 0.1667, 0.1787], ["Si", 1.0, 0.5, 0.2201], ["Si", 0.1667, 0.8333, 0.2201], ["Si", 0.0, 0.0, 0.2201], ["Si", 0.1667, 0.3333, 0.2201], ["Si", 0.3333, 0.6667, 0.2201], ["Si", 0.3333, 0.1667, 0.2201], ["Si", 0.5, 0.5, 0.2201], ["Si", 0.6667, 0.8333, 0.2201], ["Si", 0.5, 1.0, 0.2201], ["Si", 0.6667, 0.3333, 0.2201], ["Si", 0.8333, 0.6667, 0.2201], ["Si", 0.8333, 0.1667, 0.2201], ["C", 0.1667, 0.6667, 0.2339], ["C", 0.3333, 0.0, 0.2339], ["C", 0.1667, 0.1667, 0.2339], ["C", 0.3333, 0.5, 0.2339], ["C", 0.5, 0.8333, 0.2339], ["C", 0.5, 0.3333, 0.2339], ["C", 0.6667, 0.6667, 0.2339], ["C", 0.8333, 0.0, 0.2339], ["C", 0.6667, 0.1667, 0.2339], ["C", 0.8333, 0.5, 0.2339], ["C", 0.0, 0.8333, 0.2339], ["C", 0.0, 0.3333, 0.2339], ["H", 0.1667, 0.6667, 0.2572], ["H", 0.3333, 0.0, 0.2572], ["H", 0.1667, 0.1667, 0.2572], ["H", 0.3333, 0.5, 0.2572], ["H", 0.5, 0.8333, 0.2572], ["H", 0.5, 0.3333, 0.2572], ["H", 0.6667, 0.6667, 0.2572], ["H", 0.8333, 0.0, 0.2572], ["H", 0.6667, 0.1667, 0.2572], ["H", 0.8333, 0.5, 0.2572], ["H", 0.0, 0.8333, 0.2572], ["H", 0.0, 0.3333, 0.2572], ["O", 0.6061, 0.7448, 0.7474], ["O", 0.6357, 0.5899, 0.8479], ["Sc", 0.4105, 0.9848, 0.8233], ["Ta", 0.4701, 0.1657, 0.6603], ["O", 0.6767, 0.6998, 0.6833], ["Sc", 0.8541, 0.0218, 0.8881], ["O", 0.1648, 0.3129, 0.9647], ["O", 0.6699, 0.5223, 0.9187], ["O", 0.2795, 0.776, 0.8121], ["O", 0.2253, 0.052, 0.9104], ["O", 0.7994, 0.4341, 0.862], ["O", 0.4805, 0.8067, 0.6801], ["O", 0.931, 0.2578, 0.8677], ["O", 0.6293, 0.3058, 0.6354], ["Ta", 0.8656, 0.8483, 0.6642], ["O", 0.3285, 0.8332, 0.9144], ["O", 0.6723, 0.8189, 0.6353], ["O", 0.7202, 0.2711, 0.7542], ["O", 0.9037, 0.4474, 0.6865], ["O", 0.3793, 0.2489, 0.6878], ["Ta", 0.7577, 0.3503, 0.7153], ["Sc", 0.182, 0.6389, 0.9347], ["O", 0.8063, 0.8366, 0.9107], ["Sc", 0.5927, 0.5898, 0.7235], ["Ta", 0.6672, 0.6954, 0.9335], ["O", 0.4666, 0.9956, 0.8658], ["O", 0.5992, 0.0067, 0.788], ["O", 0.8402, 0.0176, 0.7553], ["Sc", 0.6274, 0.402, 0.8364], ["O", 0.151, 0.2146, 0.7406], ["Ta", 0.9583, 0.449, 0.8797], ["O", 0.1725, 0.8213, 0.9643], ["O", 0.4947, 0.5182, 0.6337], ["O", 0.514, 0.0222, 0.9645], ["O", 0.8445, 0.6792, 0.6357], ["Ta", 0.7354, 0.2512, 0.7948], ["Ta", 0.2913, 0.349, 0.7815], ["O", 0.8933, 0.2311, 0.8086], ["O", 0.2746, 0.0344, 0.8427], ["O", 0.985, 0.0537, 0.853], ["Ta", 0.5088, 0.6645, 0.6603], ["O", 0.0914, 0.5444, 0.8457], ["Sc", 0.3262, 0.9799, 0.9412], ["Sc", 0.8467, 0.5219, 0.938], ["O", 0.4036, 0.4168, 0.7424], ["O", 0.1359, 0.1972, 0.8007], ["Ta", 0.3234, 0.8221, 0.6637], ["O", 0.4052, 0.5239, 0.6922], ["Ta", 0.0366, 0.2246, 0.8355], ["O", 0.9974, 0.6046, 0.9074], ["O", 0.8205, 0.3298, 0.9155], ["O", 0.4979, 0.7217, 0.8035], ["Ta", 0.6843, 0.1632, 0.9359], ["Ta", 0.6671, 0.8808, 0.7776], ["Sc", 0.5014, 0.3473, 0.9364], ["O", 0.6631, 0.8162, 0.9644], ["Ta", 0.1531, 0.1715, 0.9372], ["O", 0.769, 0.8522, 0.8081], ["Sc", 0.9939, 0.3302, 0.6587], ["O", 0.7123, 0.4952, 0.7223], ["O", 0.8206, 0.6689, 0.9636], ["O", 0.5154, 0.5056, 0.9642], ["O", 0.1049, 0.2746, 0.6907], ["O", 0.2385, 0.4891, 0.7908], ["O", 0.1727, 0.8106, 0.6344], ["O", 0.1561, 0.3481, 0.6343], ["O", 0.3351, 0.1703, 0.964], ["O", 0.4446, 0.3829, 0.8029], ["O", 0.8715, 0.2363, 0.7167], ["Sc", 0.4934, 0.8467, 0.8918], ["O", 0.6106, 0.2197, 0.6922], ["O", 0.6738, 0.0189, 0.9116], ["O", 0.0003, 0.4968, 0.6334], ["O", 0.8139, 0.1658, 0.9649], ["O", 0.4079, 0.6704, 0.8565], ["O", 0.5671, 0.1937, 0.8183], ["O", 0.2188, 0.3841, 0.8483], ["O", 0.3496, 0.9891, 0.6821], ["O", 0.3211, 0.6547, 0.9645], ["O", 0.6698, 0.3319, 0.9633], ["O", 0.842, 0.1777, 0.6352], ["Ta", 0.9527, 0.1266, 0.7235], ["Ta", 0.2874, 0.3293, 0.7067], ["O", 0.508, 0.1597, 0.9181], ["O", 0.5031, 0.6659, 0.9103], ["O", 0.9776, 0.797, 0.6842], ["O", 0.4721, 0.2911, 0.8691], ["Ta", 0.6179, 0.7422, 0.8366], ["Sc", 0.3248, 0.4784, 0.8884], ["Sc", 0.9879, 0.6333, 0.6634], ["O", 0.7806, 0.4341, 0.8038], ["O", 0.8853, 0.9901, 0.6931], ["O", 0.0018, 0.5155, 0.9641], ["O", 0.3247, 0.3334, 0.9169], ["Ta", 0.264, 0.6085, 0.825], ["O", 0.3555, 0.6806, 0.6341], ["O", 0.6709, 0.8937, 0.8627], ["O", 0.4815, 0.007, 0.6351], ["Ta", 0.3668, 0.1001, 0.8783], ["O", 0.3324, 0.1629, 0.6335], ["O", 0.9849, 0.9821, 0.6349], ["O", 0.1751, 0.678, 0.6836], ["O", 0.0128, 0.1578, 0.9139], ["O", 0.0325, 0.0159, 0.9641], ["O", 0.1657, 0.4985, 0.9021]]}, "definitions": "The barrier for holes is the channel's valence edge less the insulator's, and that for electrons is the insulator's conduction edge less the channel's. By our own rule, the glass's valence edge passes over one filled level for every 20 anions, which in oxides usually puts it 0.2 to 0.7 eV under the highest, and with nitrogen can put it further. Its conduction edge passes over up to as many empty levels that are spread over fewer than ten atoms.", "run_times": ["r²SCAN and HSE06 on the channel's crystal (8 atoms): 8 s on 16 vCPUs (Intel Xeon).", "melt, quench and vibrations of the glass with PET-MAD, 6 runs (99 atoms): 2,067 to 2,148 s each on 4 vCPUs (AMD EPYC).", "r²SCAN relaxation of the glass in the DFT code, 6 runs (99 atoms): 135 to 538 s each on 16 vCPUs (AMD EPYC, Intel Xeon).", "levels of the glass in the DFT code, once with HSE06 and twice with dielectric-dependent PBE0, 6 runs (99 atoms): 218 to 419 s each on 16 vCPUs (AMD EPYC).", "melt and quench of the insulator on the channel with PET-MAD, 10 runs (273 atoms): 641 to 1,778 s each on 16 vCPUs (AMD EPYC, Intel Xeon).", "r²SCAN relaxation of the stack in the DFT code, 10 runs (369 atoms): 207 to 399 s each on 16 vCPUs (AMD EPYC, Intel Xeon)."]}